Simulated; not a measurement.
{"formula": "CuAlSeS", "space_group": "I2_12_12_1", "property": "point defect", "of": {"defect": "interstitial H"}, "method": {"name": "r²SCAN supercell at one k-point, searched from several starting structures in PBEsol, corrected for its size, and set against HSE06's band edges", "program": "VASP 6.6.1, with our DFT code for the band edges and the permittivity, and pydefect 0.10.1 for the correction", "known_error": "Hydrogen's levels were 0.07 eV from measured ones on average in eight semiconductors; formation energies were 0.5 eV off for Schottky and Frenkel pairs, nearly all in halides, and a like calculation of neutral oxygen vacancies was 0.8 eV off."}, "notes": ["Charges from +1 to −1 were calculated, in a supercell of 48 atoms whose images lie 10.2 Å apart. There, at one mean-value k-point, away from Γ, VASP relaxed twelve defect structures with PBEsol, and then, with r²SCAN, the best at each charge that the defect held. A relaxation stops, often at its first step in the second functional, once it is predicted to gain under 4 meV more in the first or 8 meV in the second, and that gain is counted. One that runs out of steps may have up to 50 meV left. The size correction (after Kumagai and Oba) uses a static permittivity of 8.3 to 8.6 by axis.", "H₂ is taken as no richer than at 1000 K and 1 bar, and all else is at 0 K. Steam and hydrogen's other gaseous compounds are counted only as solids at 0 K, so in a crystal that hydrogen reduces easily the true formation energy is higher.", "The remaining notes are on the crystal's structure and ground state.", "r²SCAN puts Cu's and Ag's filled d levels too high, so such a compound's gap is typically 0.6 to 1.1 eV too narrow, and can close."], "caution": "Some of these results are doubtful; see the notes after them.", "values": {"host_band_gap_eV": 2.62, "stable_charges": [1, 0, -1], "transition_levels": [{"charges": "+1/0", "above_valence_band_eV": 1.07, "below_conduction_band_eV": 1.56}, {"charges": "0/-1", "above_valence_band_eV": 1.13, "below_conduction_band_eV": 1.5}], "formation_energy_with_fermi_level_at_valence_band_top_eV": {"+1": 0.89, "0": 1.95, "-1": 3.08}, "formation_energy_with_fermi_level_in_mid_gap_eV": 1.77, "growth_for_these_energies": {"favours_the_defect": "most", "chemical_potentials_from_elements_at_0_K_eV": {"H": -0.71}, "in_equilibrium_with": ["H₂ gas at 1000 K and 1 bar"]}, "unpaired_electrons": {"+1": 0, "0": 1, "-1": 0}, "capture_of_a_carrier": {"charge_before": 0, "captures": "electron", "zero_phonon_line_eV": 1.5, "relaxation_energy_eV": 0.8, "mean_phonon_energy_meV": null, "huang_rhys_factor": null, "classical_barrier_to_nonradiative_capture_eV": null, "emission_peak_if_radiative_eV": 0.69, "emission_width_at_300_K_eV": 0.53}}, "structure": {"cell": {"a": 5.447, "b": 5.436, "c": 10.765}, "sites": [["Cu", "4c", 0, 0.25, 0.1395], ["Al", "4c", 0, 0.25, 0.6297], ["Se", "4b", 0.25, 0.4978, 0], ["S", "4a", 0.2614, 0, 0.25]], "relaxed_in": "r²SCAN", "starting_structure": "a calculated one from the Materials Project"}, "ground_state": {"method": "r²SCAN", "program": "our DFT code", "energy_above_hull_meV_per_atom": 9, "magnetic_order": "none"}, "notes_on_the_results": {"notes": ["Aligned by the mean electrostatic potential, HSE06's valence-band top lies 0.76 eV below r²SCAN's, and its conduction-band bottom 0.04 eV above r²SCAN's, whose gap is 1.83 eV with the supercell's settings. Unless it is said below, a deep level stays put while those edges move, so its depth changes by that edge's shift.", "At a charge of +1, it has 1 S at 1.40 Å, and one Cu atom has moved 0.7 Å away from it. At a charge of 0, with one unpaired electron and 53% of the atoms' spin on two Cu, it has 2 Cu at 1.70 Å. At a charge of −1, it has 2 Al at 1.73 Å.", "At a charge of 0 the defect can capture an electron from the conduction-band bottom, which frees 1.50 eV. The atoms then rearrange, by 9.2 amu^½ Å in mass-weighted distance, and give 0.80 eV to phonons, so the emission peaks at 0.69 eV. Of that relaxation, 0.05 eV is the correction for the cell's size, mostly for the ions' polarisation beyond it. The motion and its forces are only those within the cell. An atom moves by 1.5 Å or more, so that distance is too long if a like site lies nearer. By the forces that set off that motion, the phonons' mean energy is 43 meV, and so the Huang–Rhys factor is 19. That makes the band 0.44 eV wide at half its height in the cold, and 0.53 eV at 300 K. The two states' parabolas cross 0.15 eV up, which is the classical barrier to capture without light. Any error in HSE06's gap passes into these energies. One pair of parabolas doesn't describe so long a move, so the phonons' energy, the Huang–Rhys factor and the barrier can't be trusted. In our tests in GaN, this method's emission peaks were 0.15 to 0.9 eV too low.", "The charge 0 is stable by only 0.03 eV, which is within this method's error, so it may not be stable at all. Only its likeliest places were calculated, so a lower one may have been missed. Only the nearest neighbours are listed, so longer bonds may be left out. HSE06 often makes so wide a gap too narrow, by a few tenths of an eV or, in the widest, by over 2 eV, so levels may lie further from one edge or both than is given, and one just inside the true gap may be missed. The edges' error also passes into the formation energies of charged states, and of those with a shallow or localised carrier."]}, "run_times": {"this_property": ["Our DFT code, r²SCAN single point (8 atoms, 72 k-points): 6 s on 4 vCPUs (AMD EPYC 9R45).", "Our DFT code, HSE06 single point with band energies (8 atoms, 75 k-points, bands at 3 k-points): 55 s on 16 vCPUs (AMD EPYC).", "Our DFT code, r²SCAN single point with band energies (8 atoms, 128 k-points, bands at 4 k-points): 11 s on 4 vCPUs (AMD EPYC).", "Our DFT code, r²SCAN DFPT Γ-point phonons, permittivity and Born charges with their ground state (8 atoms, 96 k-points, further k-points of its own for the field's response): 32 s on 16 vCPUs (AMD EPYC).", "pydefect, finite-size charge corrections, 18 runs: 2 to 3 s each on 4 vCPUs (AMD EPYC), summing to 40 s.", "Its runs, timed or not, include those on the perfect crystal, and any on an element, but not those behind its hull of competing phases."]}}